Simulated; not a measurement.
{"formula": "TiVFe", "space_group": "Cmcm", "property": "orbital make-up of the electronic states", "method": {"name": "r²SCAN, with Löwdin's projections of the states", "program": "our DFT code", "known_error": "In our tests on 61 crystals, our DFT code and VASP agreed within 0.05 eV on a centre and 1 point on a share nine times in ten, but another choice of orbitals often changes a share by 10 to 60% of itself, and typically moves a centre by 0.1 eV, or by 0.3 for an early metal's d and 0.7 for a metal's p."}, "notes": ["Our DFT code projects the states on free atoms' orbitals, made orthogonal by Löwdin's method, and our own script averages over energy, so counts and shares are approximate.", "A shell's centre is the mean energy of the middle 80% of its filled states, over all its element's atoms, and its marks are the means around their 10% and 90% points. Its count includes its share of the bonds, so a formally empty shell has one too.", "Energies are from the Fermi level, and states are counted down to −12 eV, or −17 for Ti 3d and V 3d. A shell may have gaps between its marks, so its centre is a mean and needn't be a level. Weight in a distant band can pull a mark far out, and the centre too.", "Densities of states are of both spins, and are converged to about 5%, except beside narrow peaks and in dips. Those at the Fermi level are averaged over about 0.1 eV, so beside a steep edge they take in its tail.", "The rest of the states lies in shells that aren't named, such as most elements' outer s, or in no orbital, as between the atoms. Most metals' empty p shells aren't projected on, so their neighbours' counts and shares take in part of that weight.", "The remaining notes are on the crystal's structure and ground state.", "r²SCAN puts the magnetic metals Cr, Fe and Co too low in energy beside many of their compounds, so one that has been made can seem unstable, most of all where that element is among its competing phases.", "r²SCAN can give a metal moments that are too large, or that the real one lacks, and can choose the wrong order."], "structure": {"cell": {"a": 4.191, "b": 9.153, "c": 4.18}, "sites": [["Ti", "4c", 0, 0.094, 0.25], ["V", "4c", 0, 0.4094, 0.25], ["Fe", "4c", 0, 0.7505, 0.25]], "relaxed_in": "r²SCAN", "starting_structure": "a calculated one from the Alexandria database"}, "values": {"filled_shells": {"Ti 3d": {"electrons_per_atom": 3.0, "centre_eV": -1.71, "lower_mark_eV": -3.5, "upper_mark_eV": -0.4}, "V 3d": {"electrons_per_atom": 3.9, "centre_eV": -1.69, "lower_mark_eV": -3.3, "upper_mark_eV": -0.4}, "Fe 3d": {"electrons_per_atom": 6.9, "centre_eV": -2.14, "lower_mark_eV": -3.5, "upper_mark_eV": -0.7}}, "states_at_the_fermi_level_per_eV_per_atom": 0.59, "mean_states_per_eV_per_atom_in_ranges_from_the_fermi_level": {"−1.5 to 0 eV": 1.26, "−0.3 to 0 eV": 0.81, "0 to 0.3 eV": 0.56, "0 to 1.5 eV": 1.01}, "shares_at_the_fermi_level_percent": {"V 3d": 34, "Ti 3d": 28, "Fe 3d": 22, "the rest": 17}, "states_at_the_fermi_level_per_eV_per_atom_of_its_element": {"Ti 3d": 0.49, "V 3d": 0.59, "Fe 3d": 0.38}}, "ground_state": {"method": "r²SCAN", "program": "our DFT code", "energy_above_hull_meV_per_atom": 74, "magnetic_order": "antiferromagnetic"}, "notes_on_the_results": {"notes": ["Within 1.5 eV of the Fermi level the density of states, per eV and atom and averaged over about 0.1 eV, is highest (1.61) at the upper end of that range. Within 1.5 eV of the Fermi level it is lowest (0.53) at +0.20 eV.", "The remaining notes are on the crystal's structure and ground state.", "Another structure of this formula, one built by analogy with a form of ZrVFe, in space group Amm2, lies 35 meV per atom below the crystal."]}, "run_times": {"this_property": ["Our DFT code, r²SCAN single point with density of states (12 atoms, 324 k-points, 1,792-point k-mesh for the density of states, spin-polarised): 82 s on 16 vCPUs (Intel Xeon)."]}}